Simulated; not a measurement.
{"formula": "Sr4PbO5", "space_group": "I4", "property": "spin–orbit splittings at the band edges", "method": {"name": "r²SCAN with spin–orbit coupling", "program": "dft", "known_error": "In our tests on 11 semiconductors with no atom heavier than tellurium, r²SCAN's split-off energies were typically 5% under the measured ones (in Carrier and Wei, arXiv:cond-mat/0403409), while its gaps are usually too narrow, and its spin splittings have had only one test against measurement (Sakano et al., arXiv:1205.3005)."}, "notes": ["The bands, and so the gap, were made self-consistent with spin–orbit coupling, with no atom moved.", "Coordinates of k are in the reciprocal axes of the conventional cell.", "The remaining notes are on the crystal's structure and ground state.", "The gap in r²SCAN is typically 20 to 30% too narrow, by our tests.", "With spin–orbit coupling a gap in r²SCAN is usually too narrow, so it needn't be nearer the real one than the gap without."], "values": {"r²SCAN_gap_without_the_coupling_eV": 3.15, "r²SCAN_gap_with_the_coupling_eV": 2.93, "valence_top_at": "zone-boundary point k = (0.5, 0.5, 0.5)", "conduction_bottom_at": "near k = (0.42, 0.08, 0.5)", "valence_spin_splitting_meV": 0, "conduction_spin_splitting_meV": 11, "conduction_spin_splitting_coefficient_α_eV_Å": 0.1}, "structure": {"cell": {"a": 8.149, "c": 5.219}, "sites": [["Sr", "8c", 0.1027, 0.3001, 0], ["Pb", "2a", 0, 0, 0.4961], ["O", "2a", 0, 0, 0.0732], ["O", "8c", 0.1037, 0.3085, 0.495]], "relaxed_in": "r²SCAN", "starting_structure": "a calculated one from the Alexandria database"}, "ground_state": {"method": "r²SCAN", "program": "dft", "energy_above_hull_meV_per_atom": 13, "magnetic_order": "none"}, "notes_on_the_results": {"notes": ["Without the coupling, neither edge is a threefold level that lies clear of the other bands, so no split-off energy is given.", "Spins at the valence edge: the band's two branches lie within 1 meV of each other. The edge is a valley away from the k-points at which time reversal makes them meet, so it has no linear coefficient.", "Spins at the conduction edge: the band's two branches lie 11 meV apart. The edge lies 0.091 Å⁻¹ from the zone-boundary point k = (0.5, 0, 0.5), where time reversal makes them meet, and 3.6 meV lower than the band there. Near that point they part by 2αk, with a linear coefficient α of 0.10 eV Å roughly along [1 −1 2] and next to nothing across it. The spins keep mostly to one axis, roughly along [1 −3 1]. Their component along it makes up 97% of their squared length, with each direction of k weighted by its splitting squared. The points that are equivalent to it, or nearly, have other axes, and over them all the share is 48%. Rashba's pattern makes up 26% of the spins' squared length, with the same weights."]}, "run_times": {"this_property": ["r²SCAN+SOC single point with band energies (10 atoms, 48 k-points, with a search for the band edges over many further k-points): 27 s on 16 vCPUs (Intel Xeon)."]}}